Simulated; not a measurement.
{"fragment": "Al(CH3)2", "formula": "AlC2H6", "covered_by": "Cl*, 8 in the cell, or 7.8 a nm²", "face": "IrAl(110)", "about": "Part of a network of reactions for the thermal atomic layer deposition of IrAl on itself. The slab was cut from the crystal at rev-vdW-DF2's lattice (a = 3.006 Å), and is 6.5 Å thick, with its lowest 50% of atoms held and Al and Ir outermost. In rev-vdW-DF2 it had the lowest surface energy, by only 1 to 3%, of 8 endings of 5 low-index faces that aren't polar, each in its smallest cell, at chemical potentials midway between those of the film's equilibria with its two neighbouring solids. In rev-vdW-DF2's tests of this slab with Cl, CO and an adatom, a finer k-mesh than the energies' moved an energy of adsorption by up to 0.04 eV (2.2%), a wider cell (where the site was the same) by 0.02 eV (1.0%), and more held layers by 0.08 eV (4.1%), where the percentages are of those energies' mean size.", "method": "Plane-wave PAW DFT in our DFT code. rev-vdW-DF2 made the structures and vibrations, from starts that learned potentials proposed, and r²SCAN+rVV10, optB88-vdW and RPBE are single points on those structures. optB88-vdW is close kin to rev-vdW-DF2, so their agreement shows little. RPBE has no dispersion, so it binds large fragments too weakly, to the slab and to each other. A star marks what is adsorbed. Energies are electronic, with no zero-point energy unless they say so. PET-MAD ran with D3 dispersion. The slab is Al32Ir32, with its lowest 32 atoms held, in a cell of 1.02 nm² by 25 Å, with a dipole correction. Its k-mesh is 2×2 shifted for structures and 3×3 for energies, which are extrapolated from a Gaussian smearing of 0.2 eV. Each energy had a search for lower electronic states. rev-vdW-DF2's also tested for a magnet, and the other methods have spin only where it found one. In a bond or a structure the slab's atoms are marked (s) and the layer's (l), and z is from the slab's highest atom under the layer alone. Atoms count as bonded within 1.22 times the sum of their covalent radii plus 0.1 Å, and hollows of different stacking aren't told apart. Wavenumbers are with the slab held still, so by the reduced mass the stretch of a bond to one of its atoms is too low, by up to about half where that atom is much the lighter. The layer is held still too, so the stretch of a heavy atom's bond to one of its light atoms can be several times too low. The layer's copies are spectators, and whatever the equation names is added to them. Every structure has that same count, which stay whole on the slab but are arranged anew, and its energy is taken against the layer alone, as its own search arranged it, which needn't be the lowest way. What is added can squeeze the spectators into the rest of a small cell, which can cost more than on a wide face at this coverage. Only a metal atom that is added, bare or in a complex, may bond to spectators, and not if one of its ligands is their like. Any other bond to one counts as another species, and so as another step. Whether such a layer would form, or last at a process's temperature, isn't tested here.", "the_layer_alone_in_rev-vdW-DF2": {"copies_by_their_bonds": {"Cl to 2 Al and 1 Ir": 8}}, "known_errors": ["Against 9 binding energies of H, O and small molecules on Ru, Rh and Ir, derived from measurements, the mean absolute error was 0.33 eV (29% of the mean size) in rev-vdW-DF2, 0.49 (43%) in r²SCAN+rVV10, 0.33 (29%) in optB88-vdW and 0.29 (25%) in RPBE. In rev-vdW-DF2, all of them were too strong. RPBE's error is mostly that of NH₃ and two alkanes, which it binds too weakly or not at all. In rev-vdW-DF2, 7 differences between them of over 0.2 eV (0.61 on average) were 25% off, and 100% had the right sign. So rev-vdW-DF2 missed our pass mark (0.2 eV and 25%, with differences under 50% off and 85% right in sign). Trends between faces are barely tested. No measured case had a halogen, a precursor or a large ligand, or was on Mo or a compound.", "In all 26 whole reactions that were checked against tabulated enthalpies (of metal halides, carbonyls and RuO₄), all four methods put the way from the gaseous precursor to the film too far uphill, by a mean 1.6 to 1.9 eV a molecule (47% to 57% of the mean size). Their spread doesn't show this error, and how it's shared among the steps is unknown.", "That check is of clean faces. Among spectators only two values were checked, water's binding among O on Ru and CO's barrier to burning among O on Rh (with 0.44 of a layer, against the measured 0.5), and the mean absolute error was 0.18 eV (20% of the mean size) in rev-vdW-DF2, 0.33 (37%) in r²SCAN+rVV10, 0.18 (21%) in optB88-vdW and 0.27 (30%) in RPBE. These are too few for a pass.", "A lower arrangement may exist. A fragment that is no step's reactant has seldom had such a start.", "Of 161 random states and tops on covered faces, a search twice as long from another seed found one lower by over 0.1 eV for 29 (18%), by 1.12 eV at most, and only a higher one for 25. It found one for 1 of the 2 that had none.", "In 14 random cases with no spin in the narrower cells, VASP's r²SCAN+rVV10 gave the saddles' heights over their two ends within 0.008 eV of this program's on average (1.0% of their mean size), and 0.04 eV at worst."], "search": "The learned potential PET-MAD relaxed 72 starts, and then 48 changes to the lowest. Some were set aside, as a spectator rose out of contact with the slab (7 starts); it broke up (1 start). Another learned potential relaxed the lowest again. DFT relaxed 5 of the proposed structures.", "reaction": "Al(solid) + 2 CH4(g) → Al(CH3)2* + H2(g)", "its_energy_eV": {"covered": {"rev-vdW-DF2": -0.17, "r²SCAN+rVV10": -0.3, "optB88-vdW": -0.42, "RPBE": 0.41, "range": "0.83 eV, 255% of their mean size (0.25 eV without RPBE)", "signs": "differ, but only by RPBE's"}, "clean": {"rev-vdW-DF2": -0.48, "r²SCAN+rVV10": -0.64, "optB88-vdW": -0.54, "RPBE": 0.26}}, "rise_from_the_clean_face_eV": {"rev-vdW-DF2": 0.31, "r²SCAN+rVV10": 0.34, "optB88-vdW": 0.12, "RPBE": 0.15, "range": "0.22 eV, 96% of their mean size (0.22 eV without RPBE)", "signs": "agree"}, "in_rev-vdW-DF2": {"bonded": "it lies clear of the slab; Al to a spectator's Cl (×2)", "bonded_on_the_clean_face": "Al to 2 Al and 2 Ir; C to 1 Ir", "bonds_to_the_slab_Å": "none, and the nearest contact is 4.26 Å", "own_bonds_Å": {"Al1–C2": 1.96, "C2–H3": 1.1, "C2–H4": 1.1, "C2–H5": 1.1, "Al1–C6": 1.96, "C6–H7": 1.1, "C6–H8": 1.1, "C6–H9": 1.1}, "bader_charge_e": 0.86, "bader_charges_e": {"Al1": 2.29, "C2": -0.71, "H3": -0.0, "H4": 0.0, "H5": 0.0, "C6": -0.72, "H7": -0.0, "H8": 0.0, "H9": 0.0}, "work_function_eV": {"the_layer_alone": 5.58, "with_it": 5.43}, "wavenumbers_cm-1": "36 76 91 105 124 157 160 237 244 565 601 603 676 691 712 1183 1186 1399 1400 1403 1404 2932 2933 2997 2998 3017 3020", "to_the_nearest_spectators_Å": ["Al1–Cl(l) 2.31", "Al1–Cl(l) 2.31", "H9–Cl(l) 3.90"], "structure_Å": "Al1 0.00 0.00 3.71; C2 1.54 -0.76 4.65; H3 1.21 -1.19 5.60; H4 2.29 0.02 4.89; H5 2.06 -1.55 4.08; C6 -1.55 0.76 4.64; H7 -1.22 1.18 5.61; H8 -2.30 -0.02 4.87; H9 -2.05 1.55 4.08; Cl(l) -0.65 -1.61 2.19; Cl(l) 0.66 1.61 2.19; Cl(l) -3.45 4.38 1.79"}, "notes": ["Al(CH3)2* is bound differently on the clean face (Al to 2 Al and 2 Ir; C to 1 Ir), so the two faces' values are of unlike states."], "run_times": ["a search for a fragment's layers with the learned potential PET-MAD (80 atoms): 2,032 s on 16 vCPUs (AMD EPYC).", "anneals by molecular dynamics, and relaxations with a learned potential, and not DFT (72 atoms): 93 s on one shared H100.", "relaxations with a learned potential, and not DFT, 2 runs (72 to 81 atoms): 2 s each on one shared H100.", "rev-vdW-DF2 relaxation of a slab in our DFT code, 9 runs (72 to 81 atoms): 51 to 215 s each on 16 vCPUs (AMD EPYC, Intel Xeon).", "rev-vdW-DF2 single point on a slab in our DFT code, with a search for lower electronic states, 4 runs (72 to 81 atoms): 19 to 506 s each on 16 vCPUs (AMD EPYC, Intel Xeon).", "a search for a fragment's poses with the learned potential PET-MAD (73 atoms): 284 s on 16 vCPUs (AMD EPYC).", "a search for a fragment's poses among spectators with the learned potential PET-MAD (81 atoms): 383 s on 16 vCPUs (Intel Xeon).", "r²SCAN+rVV10 single point on a slab in our DFT code, with a search for lower electronic states, 2 runs (72 to 81 atoms): 133 to 150 s each on 16 vCPUs (AMD EPYC, Intel Xeon).", "optB88-vdW single point on a slab in our DFT code, with a search for lower electronic states, 2 runs (72 to 81 atoms): 43 to 51 s each on 16 vCPUs (AMD EPYC).", "RPBE single point on a slab in our DFT code, with a search for lower electronic states, 2 runs (72 to 81 atoms): 27 to 35 s each on 16 vCPUs (AMD EPYC).", "rev-vdW-DF2 force constants of an adsorbate by finite differences in our DFT code, 2 runs (81 atoms): 294 to 941 s each on 16 vCPUs (AMD EPYC, Intel Xeon)."]}